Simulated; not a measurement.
{"material": "amorphous Si₀.₇Ti₀.₃O₁.₂₂N₀.₅₂ on GaN", "family": "amorphous insulators on GaN and silicon carbide", "design": {"channel": "GaN", "host": "Si", "guest": "Ti", "share": 0.3, "nitrogen": 0.3}, "what": "one periodic stack of amorphous Si₀.₇Ti₀.₃O₁.₂₂N₀.₅₂ and GaN(0001), with two interfaces", "formula": "Ga120Ti14H18N146O62Si32", "method": "Quenched from the melt with the learned potential PET-MAD, and partly relaxed in r²SCAN with the channel's inner planes held. The barriers use this stack's line-up, HSE06 edges for the channel, and dielectric-dependent PBE0 edges for the vibrating glass. The channel is two mirrored halves, whose backs are capped with hydrogen and face each other across a gap.", "check_against_measurements": {"summary": "Barriers for holes were compared with 18 photoemission values from three groups, mostly of simple oxides on GaN. A change of insulator within one group's values was 0.63 eV off, against 1.03 eV for predicting no change, but among the metal oxides alone it was hardly better than predicting no change. Barriers for electrons failed the same check (1.6 eV off, no better than no change), and oxynitrides, the interface's own dipole and the other properties are unchecked.", "properties": {"barrier for holes": {"bar": "missed, with an error in a change of 0.63 eV, where 0.5 was allowed and predicting no change gives 1.03", "least_change_taken_as_resolved": "0.65 eV"}}, "failed": {"barrier for electrons": "an error in a change of 1.63 eV, against a bar of 0.50 and 1.60 for predicting no change"}}, "known_limit": "Against 12 measured cases on GaN and SiC, ten of this method's conduction edges were within about 0.8 eV, as often high as low. MgO's was about 3 eV too low, and that of an oxide of Al and Ti 1.5 eV too high. So a change in the barrier for electrons between insulators was no better than predicting none.", "caveats": ["By our own rule, a cell is partly crystallised if its cations' strongest Bragg peak is over half a perfect crystal's. Glassy ones have 0.15 to 0.4 of it, and some lie between.", "The hybrid's gaps of these glasses can miss those of real films by about 2 eV either way. Silica's is 9.9 eV against a measured 8.9 (Afanas'ev and Stesmans, 2000), and MgO's barriers on GaN are 2.3 eV for holes and 0.1 for electrons, against a measured 1.2 and 2.8 (Supardan and colleagues, 2019)."], "against_photoemission": "This very pair wasn't compared. In the check's SiO₂ on GaN, the barrier for holes is within 0.1 eV of the median of 2 series of measurements (whose values span 1.2 eV). Nitrogen moves the valence edge, and this design may miss by another amount.", "quench_ps": 13.8, "partly_crystallised": false, "strongest_bragg_peak_of_the_cations": 0.21, "barriers_ev": {"electrons": 2.473, "holes": -0.593}, "r2scan_gap_at_one_k_point_ev": 0.229, "largest_force_left_ev_angstrom": 0.121, "structure_from_learned_potential": {"lattice_angstrom": [[9.567, 5.524, 0.0], [-9.567, 5.524, 0.0], [0.0, 0.0, 46.803]], "sites_fractional": [["Ga", 0.9982, 0.5006, 0.6001], ["Ga", 0.1625, 0.8314, 0.5956], ["Ga", 0.9903, 0.0002, 0.6016], ["Ga", 0.1654, 0.3344, 0.5992], ["Ga", 0.3303, 0.6627, 0.5985], ["Ga", 0.3289, 0.1725, 0.5969], ["Ga", 0.497, 0.5018, 0.6005], ["Ga", 0.6638, 0.8313, 0.598], ["Ga", 0.5007, 0.0022, 0.593], ["Ga", 0.6598, 0.3339, 0.5972], ["Ga", 0.8351, 0.6677, 0.5994], ["Ga", 0.8341, 0.1686, 0.5975], ["N", 0.1659, 0.6686, 0.5851], ["N", 0.3312, 0.0018, 0.5874], ["N", 0.1579, 0.1635, 0.5855], ["N", 0.3328, 0.4993, 0.585], ["N", 0.4953, 0.8325, 0.5855], ["N", 0.4943, 0.3368, 0.5837], ["N", 0.6665, 0.6646, 0.5859], ["N", 0.8273, 0.9975, 0.5849], ["N", 0.6657, 0.1686, 0.5848], ["N", 0.8313, 0.4986, 0.5861], ["N", 0.0009, 0.8393, 0.5859], ["N", 0.0009, 0.337, 0.5855], ["Ga", 0.1664, 0.6658, 0.5433], ["Ga", 0.3324, 0.0007, 0.5428], ["Ga", 0.1643, 0.1662, 0.5439], ["Ga", 0.3337, 0.4989, 0.5437], ["Ga", 0.4995, 0.8316, 0.543], ["Ga", 0.4995, 0.335, 0.543], ["Ga", 0.6663, 0.6653, 0.5441], ["Ga", 0.8332, 0.9994, 0.5436], ["Ga", 0.6684, 0.1684, 0.5427], ["Ga", 0.8338, 0.5003, 0.5441], ["Ga", 0.9989, 0.8346, 0.5437], ["Ga", 0.0011, 0.3345, 0.5438], ["N", 0.0, 0.5, 0.5303], ["N", 0.1667, 0.8333, 0.5303], ["N", 0.0, 0.0, 0.5303], ["N", 0.1667, 0.3333, 0.5303], ["N", 0.3333, 0.6667, 0.5303], ["N", 0.3333, 0.1667, 0.5303], ["N", 0.5, 0.5, 0.5303], ["N", 0.6667, 0.8333, 0.5303], ["N", 0.5, 0.0, 0.5303], ["N", 0.6667, 0.3333, 0.5303], ["N", 0.8333, 0.6667, 0.5303], ["N", 0.8333, 0.1667, 0.5303], ["Ga", 0.0, 0.5, 0.4885], ["Ga", 0.1667, 0.8333, 0.4885], ["Ga", 0.0, 0.0, 0.4885], ["Ga", 0.1667, 0.3333, 0.4885], ["Ga", 0.3333, 0.6667, 0.4885], ["Ga", 0.3333, 0.1667, 0.4885], ["Ga", 0.5, 0.5, 0.4885], ["Ga", 0.6667, 0.8333, 0.4885], ["Ga", 0.5, 0.0, 0.4885], ["Ga", 0.6667, 0.3333, 0.4885], ["Ga", 0.8333, 0.6667, 0.4885], ["Ga", 0.8333, 0.1667, 0.4885], ["N", 0.1667, 0.6667, 0.4748], ["N", 0.3333, 1.0, 0.4748], ["N", 0.1667, 0.1667, 0.4748], ["N", 0.3333, 0.5, 0.4748], ["N", 0.5, 0.8333, 0.4748], ["N", 0.5, 0.3333, 0.4748], ["N", 0.6667, 0.6667, 0.4748], ["N", 0.8333, 1.0, 0.4748], ["N", 0.6667, 0.1667, 0.4748], ["N", 0.8333, 0.5, 0.4748], ["N", 0.0, 0.8333, 0.4748], ["N", 1.0, 0.3333, 0.4748], ["Ga", 0.1667, 0.6667, 0.433], ["Ga", 0.3333, 1.0, 0.433], ["Ga", 0.1667, 0.1667, 0.433], ["Ga", 0.3333, 0.5, 0.433], ["Ga", 0.5, 0.8333, 0.433], ["Ga", 0.5, 0.3333, 0.433], ["Ga", 0.6667, 0.6667, 0.433], ["Ga", 0.8333, 1.0, 0.433], ["Ga", 0.6667, 0.1667, 0.433], ["Ga", 0.8333, 0.5, 0.433], ["Ga", 0.0, 0.8333, 0.433], ["Ga", 1.0, 0.3333, 0.433], ["N", 0.0, 0.5, 0.4193], ["N", 0.1667, 0.8333, 0.4193], ["N", 0.0, 0.0, 0.4193], ["N", 0.1667, 0.3333, 0.4193], ["N", 0.3333, 0.6667, 0.4193], ["N", 0.3333, 0.1667, 0.4193], ["N", 0.5, 0.5, 0.4193], ["N", 0.6667, 0.8333, 0.4193], ["N", 0.5, 0.0, 0.4193], ["N", 0.6667, 0.3333, 0.4193], ["N", 0.8333, 0.6667, 0.4193], ["N", 0.8333, 0.1667, 0.4193], ["Ga", 0.0, 0.5, 0.3775], ["Ga", 0.1667, 0.8333, 0.3775], ["Ga", 0.0, 0.0, 0.3775], ["Ga", 0.1667, 0.3333, 0.3775], ["Ga", 0.3333, 0.6667, 0.3775], ["Ga", 0.3333, 0.1667, 0.3775], ["Ga", 0.5, 0.5, 0.3775], ["Ga", 0.6667, 0.8333, 0.3775], ["Ga", 0.5, 0.0, 0.3775], ["Ga", 0.6667, 0.3333, 0.3775], ["Ga", 0.8333, 0.6667, 0.3775], ["Ga", 0.8333, 0.1667, 0.3775], ["N", 0.1667, 0.6667, 0.3638], ["N", 0.3333, 1.0, 0.3638], ["N", 0.1667, 0.1667, 0.3638], ["N", 0.3333, 0.5, 0.3638], ["N", 0.5, 0.8333, 0.3638], ["N", 0.5, 0.3333, 0.3638], ["N", 0.6667, 0.6667, 0.3638], ["N", 0.8333, 1.0, 0.3638], ["N", 0.6667, 0.1667, 0.3638], ["N", 0.8333, 0.5, 0.3638], ["N", 0.0, 0.8333, 0.3638], ["N", 1.0, 0.3333, 0.3638], ["H", 0.3333, 1.0, 0.342], ["H", 0.1667, 0.1667, 0.342], ["H", 0.3333, 0.5, 0.342], ["H", 0.5, 0.8333, 0.342], ["H", 0.6667, 0.6667, 0.342], ["H", 0.6667, 0.1667, 0.342], ["H", 0.8333, 0.5, 0.342], ["H", 0.0, 0.8333, 0.342], ["H", 1.0, 0.3333, 0.342], ["Ga", 0.0022, 0.4954, 0.999], ["Ga", 0.1649, 0.8355, 0.9999], ["Ga", 0.999, 0.0001, 0.0023], ["Ga", 0.1882, 0.3504, 0.9966], ["Ga", 0.3522, 0.6786, 0.9955], ["Ga", 0.3343, 0.162, 0.0016], ["Ga", 0.5092, 0.4966, 0.0043], ["Ga", 0.6497, 0.8169, 0.0002], ["Ga", 0.4986, 0.0008, 0.0024], ["Ga", 0.6793, 0.3303, 0.0006], ["Ga", 0.8421, 0.6733, 0.9985], ["Ga", 0.8363, 0.1605, 0.0009], ["N", 0.173, 0.6665, 0.0099], ["N", 0.331, 0.9992, 0.0159], ["N", 0.1709, 0.1734, 0.0112], ["N", 0.3466, 0.5096, 0.0145], ["N", 0.5005, 0.8383, 0.0158], ["N", 0.5065, 0.3267, 0.0137], ["N", 0.6742, 0.6654, 0.014], ["N", 0.8253, 0.9882, 0.0135], ["N", 0.6711, 0.1641, 0.0147], ["N", 0.8402, 0.5038, 0.0126], ["N", 0.0011, 0.8354, 0.0154], ["N", 0.0102, 0.3326, 0.0126], ["Ga", 0.1687, 0.6668, 0.054], ["Ga", 0.3327, 0.9995, 0.0566], ["Ga", 0.1674, 0.1687, 0.055], ["Ga", 0.3339, 0.5017, 0.0556], ["Ga", 0.4994, 0.8332, 0.0563], ["Ga", 0.501, 0.3318, 0.0561], ["Ga", 0.669, 0.6679, 0.0559], ["Ga", 0.8313, 0.9981, 0.0555], ["Ga", 0.667, 0.1659, 0.0561], ["Ga", 0.8348, 0.5014, 0.0551], ["Ga", 0.0002, 0.8331, 0.0562], ["Ga", 0.0021, 0.3336, 0.0548], ["N", 0.0, 0.5, 0.0692], ["N", 0.1667, 0.8333, 0.0692], ["N", 0.0, 0.0, 0.0692], ["N", 0.1667, 0.3333, 0.0692], ["N", 0.3333, 0.6667, 0.0692], ["N", 0.3333, 0.1667, 0.0692], ["N", 0.5, 0.5, 0.0692], ["N", 0.6667, 0.8333, 0.0692], ["N", 0.5, 0.0, 0.0692], ["N", 0.6667, 0.3333, 0.0692], ["N", 0.8333, 0.6667, 0.0692], ["N", 0.8333, 0.1667, 0.0692], ["Ga", 0.0, 0.5, 0.111], ["Ga", 0.1667, 0.8333, 0.111], ["Ga", 0.0, 0.0, 0.111], ["Ga", 0.1667, 0.3333, 0.111], ["Ga", 0.3333, 0.6667, 0.111], ["Ga", 0.3333, 0.1667, 0.111], ["Ga", 0.5, 0.5, 0.111], ["Ga", 0.6667, 0.8333, 0.111], ["Ga", 0.5, 0.0, 0.111], ["Ga", 0.6667, 0.3333, 0.111], ["Ga", 0.8333, 0.6667, 0.111], ["Ga", 0.8333, 0.1667, 0.111], ["N", 0.1667, 0.6667, 0.1247], ["N", 0.3333, 1.0, 0.1247], ["N", 0.1667, 0.1667, 0.1247], ["N", 0.3333, 0.5, 0.1247], ["N", 0.5, 0.8333, 0.1247], ["N", 0.5, 0.3333, 0.1247], ["N", 0.6667, 0.6667, 0.1247], ["N", 0.8333, 1.0, 0.1247], ["N", 0.6667, 0.1667, 0.1247], ["N", 0.8333, 0.5, 0.1247], ["N", 0.0, 0.8333, 0.1247], ["N", 1.0, 0.3333, 0.1247], ["Ga", 0.1667, 0.6667, 0.1665], ["Ga", 0.3333, 1.0, 0.1665], ["Ga", 0.1667, 0.1667, 0.1665], ["Ga", 0.3333, 0.5, 0.1665], ["Ga", 0.5, 0.8333, 0.1665], ["Ga", 0.5, 0.3333, 0.1665], ["Ga", 0.6667, 0.6667, 0.1665], ["Ga", 0.8333, 1.0, 0.1665], ["Ga", 0.6667, 0.1667, 0.1665], ["Ga", 0.8333, 0.5, 0.1665], ["Ga", 0.0, 0.8333, 0.1665], ["Ga", 1.0, 0.3333, 0.1665], ["N", 0.0, 0.5, 0.1802], ["N", 0.1667, 0.8333, 0.1802], ["N", 0.0, 0.0, 0.1802], ["N", 0.1667, 0.3333, 0.1802], ["N", 0.3333, 0.6667, 0.1802], ["N", 0.3333, 0.1667, 0.1802], ["N", 0.5, 0.5, 0.1802], ["N", 0.6667, 0.8333, 0.1802], ["N", 0.5, 0.0, 0.1802], ["N", 0.6667, 0.3333, 0.1802], ["N", 0.8333, 0.6667, 0.1802], ["N", 0.8333, 0.1667, 0.1802], ["Ga", 0.0, 0.5, 0.222], ["Ga", 0.1667, 0.8333, 0.222], ["Ga", 0.0, 0.0, 0.222], ["Ga", 0.1667, 0.3333, 0.222], ["Ga", 0.3333, 0.6667, 0.222], ["Ga", 0.3333, 0.1667, 0.222], ["Ga", 0.5, 0.5, 0.222], ["Ga", 0.6667, 0.8333, 0.222], ["Ga", 0.5, 0.0, 0.222], ["Ga", 0.6667, 0.3333, 0.222], ["Ga", 0.8333, 0.6667, 0.222], ["Ga", 0.8333, 0.1667, 0.222], ["N", 0.1667, 0.6667, 0.2356], ["N", 0.3333, 1.0, 0.2356], ["N", 0.1667, 0.1667, 0.2356], ["N", 0.3333, 0.5, 0.2356], ["N", 0.5, 0.8333, 0.2356], ["N", 0.5, 0.3333, 0.2356], ["N", 0.6667, 0.6667, 0.2356], ["N", 0.8333, 1.0, 0.2356], ["N", 0.6667, 0.1667, 0.2356], ["N", 0.8333, 0.5, 0.2356], ["N", 0.0, 0.8333, 0.2356], ["N", 1.0, 0.3333, 0.2356], ["H", 0.3333, 1.0, 0.2574], ["H", 0.1667, 0.1667, 0.2574], ["H", 0.3333, 0.5, 0.2574], ["H", 0.5, 0.8333, 0.2574], ["H", 0.6667, 0.6667, 0.2574], ["H", 0.6667, 0.1667, 0.2574], ["H", 0.8333, 0.5, 0.2574], ["H", 0.0, 0.8333, 0.2574], ["H", 1.0, 0.3333, 0.2574], ["Si", 0.6623, 0.358, 0.6913], ["Ti", 0.3934, 0.6303, 0.7744], ["Si", 0.3278, 0.8043, 0.9139], ["N", 0.2836, 0.637, 0.8045], ["N", 0.2037, 0.0378, 0.6814], ["O", 0.6453, 0.3945, 0.7238], ["O", 0.6389, 0.0832, 0.7245], ["O", 0.7317, 0.4193, 0.8694], ["O", 0.3738, 0.8094, 0.7642], ["O", 0.8418, 0.2768, 0.911], ["N", 0.8344, 0.1537, 0.9608], ["N", 0.4882, 0.4855, 0.6433], ["N", 0.0965, 0.7179, 0.8058], ["Si", 0.321, 0.9897, 0.9502], ["Si", 0.7129, 0.3256, 0.8036], ["Si", 0.7102, 0.9121, 0.7805], ["Si", 0.5985, 0.6148, 0.887], ["N", 0.9889, 0.2057, 0.8618], ["O", 0.7602, 0.492, 0.6724], ["O", 0.9053, 0.2241, 0.7374], ["Ti", 0.9092, 0.6607, 0.8138], ["N", 0.338, 0.8082, 0.7102], ["Si", 0.4304, 0.3408, 0.8004], ["O", 0.0747, 0.5259, 0.8513], ["Si", 0.568, 0.7906, 0.9323], ["O", 0.8748, 0.7185, 0.9601], ["O", 0.7128, 0.1995, 0.8225], ["O", 0.7225, 0.2552, 0.6847], ["Si", 0.9717, 0.9451, 0.7504], ["O", 0.3522, 0.0329, 0.7233], ["O", 0.4958, 0.8596, 0.9136], ["O", 0.526, 0.4728, 0.9628], ["O", 0.5484, 0.3146, 0.9107], ["O", 0.8476, 0.9676, 0.7607], ["Si", 0.9858, 0.7152, 0.7241], ["Si", 0.8664, 0.0812, 0.6577], ["Ti", 0.0107, 0.0254, 0.8844], ["O", 0.9056, 0.5558, 0.7355], ["O", 0.6221, 0.7321, 0.8633], ["O", 0.4951, 0.2927, 0.6822], ["O", 0.323, 0.2744, 0.8288], ["Si", 0.6452, 0.087, 0.6901], ["N", 0.5078, 0.7146, 0.9666], ["O", 0.4629, 0.1973, 0.8626], ["N", 0.743, 0.3119, 0.7666], ["O", 0.0272, 0.5333, 0.6381], ["Si", 0.3149, 0.6448, 0.7089], ["O", 0.9706, 0.4379, 0.9587], ["N", 0.2461, 0.3021, 0.6936], ["O", 0.3223, 0.2219, 0.776], ["O", 0.7268, 0.0076, 0.6781], ["Si", 0.8454, 0.5801, 0.8795], ["Ti", 0.0561, 0.2343, 0.7187], ["O", 0.0652, 0.1162, 0.8122], ["N", 0.2498, 0.6818, 0.9399], ["N", 0.755, 0.7124, 0.8137], ["N", 0.9717, 0.0247, 0.6413], ["O", 0.9102, 0.806, 0.7308], ["O", 0.864, 0.4733, 0.8103], ["N", 0.1825, 0.5385, 0.6849], ["O", 0.9675, 0.9909, 0.9615], ["N", 0.973, 0.1306, 0.9133], ["Ti", 0.0918, 0.539, 0.8135], ["O", 0.1358, 0.79, 0.7379], ["O", 0.4423, 0.6332, 0.6896], ["N", 0.6716, 0.0428, 0.7766], ["O", 0.8886, 0.702, 0.6362], ["O", 0.9878, 0.7131, 0.689], ["O", 0.1766, 0.3276, 0.639], ["Ti", 0.5406, 0.3187, 0.9473], ["Ti", 0.2843, 0.4513, 0.6681], ["Ti", 0.2708, 0.1461, 0.713], ["O", 0.9862, 0.1679, 0.6824], ["O", 0.9728, 0.5854, 0.8974], ["Si", 0.829, 0.2917, 0.9455], ["O", 0.7337, 0.8999, 0.9342], ["Ti", 0.1451, 0.1482, 0.6609], ["O", 0.2481, 0.7259, 0.8845], ["O", 0.3706, 0.1575, 0.9592], ["N", 0.716, 0.9349, 0.8181], ["Si", 0.7437, 0.8218, 0.8388], ["O", 0.7507, 0.6325, 0.8963], ["N", 0.0903, 0.0967, 0.7323], ["O", 0.3008, 0.6164, 0.6365], ["O", 0.2946, 0.9623, 0.775], ["O", 0.3253, 0.2005, 0.6365], ["O", 0.4721, 0.9462, 0.8208], ["Si", 0.3058, 0.8856, 0.7437], ["N", 0.461, 0.5011, 0.7896], ["O", 0.4391, 0.9655, 0.9653], ["Si", 0.3098, 0.1476, 0.8494], ["Ti", 0.5833, 0.673, 0.663], ["N", 0.1087, 0.438, 0.9014], ["Si", 0.1052, 0.5733, 0.884], ["Si", 0.8511, 0.6588, 0.6688], ["O", 0.6226, 0.7972, 0.6359], ["Si", 0.6364, 0.0362, 0.813], ["N", 0.5758, 0.3417, 0.8077], ["Si", 0.0009, 0.8625, 0.947], ["Si", 0.8751, 0.0484, 0.9419], ["Si", 0.1733, 0.624, 0.6545], ["Si", 0.438, 0.5468, 0.9495], ["O", 0.9178, 0.6762, 0.852], ["O", 0.5139, 0.4598, 0.8724], ["N", 0.5981, 0.7452, 0.7707], ["N", 0.2657, 0.4322, 0.9581], ["O", 0.1941, 0.1102, 0.8738], ["Si", 0.7438, 0.1691, 0.7516], ["O", 0.2998, 0.5625, 0.7386], ["O", 0.0425, 0.3437, 0.8073], ["Ti", 0.1518, 0.4979, 0.9399], ["N", 0.1553, 0.8968, 0.9625], ["O", 0.7307, 0.5675, 0.769], ["Ti", 0.3182, 0.9257, 0.6843], ["Ti", 0.3037, 0.8302, 0.8016], ["Si", 0.0332, 0.2247, 0.8278], ["Si", 0.4797, 0.324, 0.6487], ["N", 0.6932, 0.3112, 0.9591], ["O", 0.4984, 0.0246, 0.6723], ["O", 0.7443, 0.7123, 0.6796], ["Si", 0.7541, 0.4558, 0.7503], ["O", 0.8312, 0.1709, 0.6358], ["N", 0.5163, 0.6264, 0.9173], ["Si", 0.6352, 0.625, 0.7869], ["O", 0.3216, 0.9505, 0.9168], ["O", 0.0417, 0.9186, 0.778], ["O", 0.2569, 0.0147, 0.8276], ["O", 0.004, 0.8983, 0.9136], ["O", 0.8849, 0.9092, 0.8583], ["Ti", 0.1955, 0.0627, 0.795], ["Si", 0.5667, 0.3468, 0.8762], ["O", 0.2251, 0.7924, 0.6541], ["O", 0.5965, 0.3007, 0.6335], ["Si", 0.977, 0.267, 0.8946]]}, "structure_after_r2scan": {"lattice_angstrom": [[9.567, 5.524, 0.0], [-9.567, 5.524, 0.0], [0.0, 0.0, 46.803]], "sites_fractional": [["Ga", 0.9964, 0.4991, 0.5994], ["Ga", 0.1651, 0.8254, 0.6044], ["Ga", 0.9888, 0.9976, 0.6026], ["Ga", 0.1644, 0.3332, 0.5992], ["Ga", 0.3285, 0.6618, 0.5981], ["Ga", 0.3274, 0.1697, 0.5976], ["Ga", 0.4959, 0.501, 0.601], ["Ga", 0.6627, 0.8305, 0.5986], ["Ga", 0.4998, 0.0016, 0.5942], ["Ga", 0.6583, 0.3332, 0.5978], ["Ga", 0.8355, 0.6678, 0.5996], ["Ga", 0.8323, 0.1671, 0.598], ["N", 0.1646, 0.6683, 0.5854], ["N", 0.3287, 0.9981, 0.5885], ["N", 0.1573, 0.1626, 0.5858], ["N", 0.332, 0.4984, 0.5851], ["N", 0.4949, 0.8322, 0.5855], ["N", 0.4924, 0.3353, 0.5839], ["N", 0.6656, 0.6641, 0.5861], ["N", 0.8265, 0.9964, 0.5851], ["N", 0.6644, 0.1682, 0.5849], ["N", 0.8292, 0.4976, 0.5859], ["N", 0.006, 0.8384, 0.5877], ["N", 0.9994, 0.3347, 0.5855], ["Ga", 0.1661, 0.6676, 0.5442], ["Ga", 0.3304, 0.9987, 0.5443], ["Ga", 0.164, 0.1658, 0.5444], ["Ga", 0.3336, 0.499, 0.5439], ["Ga", 0.4995, 0.832, 0.5433], ["Ga", 0.499, 0.3347, 0.5434], ["Ga", 0.6664, 0.6653, 0.5444], ["Ga", 0.8334, 0.9992, 0.544], ["Ga", 0.6677, 0.1681, 0.5431], ["Ga", 0.8333, 0.5003, 0.5442], ["Ga", 0.0019, 0.8352, 0.5454], ["Ga", 0.0009, 0.3343, 0.544], ["N", 0.0, 0.5, 0.5303], ["N", 0.1667, 0.8333, 0.5303], ["N", 0.0, 0.0, 0.5303], ["N", 0.1667, 0.3333, 0.5303], ["N", 0.3333, 0.6667, 0.5303], ["N", 0.3333, 0.1667, 0.5303], ["N", 0.5, 0.5, 0.5303], ["N", 0.6667, 0.8333, 0.5303], ["N", 0.5, 0.0, 0.5303], ["N", 0.6667, 0.3333, 0.5303], ["N", 0.8333, 0.6667, 0.5303], ["N", 0.8333, 0.1667, 0.5303], ["Ga", 0.0, 0.5, 0.4885], ["Ga", 0.1667, 0.8333, 0.4885], ["Ga", 0.0, 0.0, 0.4885], ["Ga", 0.1667, 0.3333, 0.4885], ["Ga", 0.3333, 0.6667, 0.4885], ["Ga", 0.3333, 0.1667, 0.4885], ["Ga", 0.5, 0.5, 0.4885], ["Ga", 0.6667, 0.8333, 0.4885], ["Ga", 0.5, 0.0, 0.4885], ["Ga", 0.6667, 0.3333, 0.4885], ["Ga", 0.8333, 0.6667, 0.4885], ["Ga", 0.8333, 0.1667, 0.4885], ["N", 0.1667, 0.6667, 0.4748], ["N", 0.3333, 1.0, 0.4748], ["N", 0.1667, 0.1667, 0.4748], ["N", 0.3333, 0.5, 0.4748], ["N", 0.5, 0.8333, 0.4748], ["N", 0.5, 0.3333, 0.4748], ["N", 0.6667, 0.6667, 0.4748], ["N", 0.8333, 1.0, 0.4748], ["N", 0.6667, 0.1667, 0.4748], ["N", 0.8333, 0.5, 0.4748], ["N", 0.0, 0.8333, 0.4748], ["N", 1.0, 0.3333, 0.4748], ["Ga", 0.1667, 0.6667, 0.433], ["Ga", 0.3333, 1.0, 0.433], ["Ga", 0.1667, 0.1667, 0.433], ["Ga", 0.3333, 0.5, 0.433], ["Ga", 0.5, 0.8333, 0.433], ["Ga", 0.5, 0.3333, 0.433], ["Ga", 0.6667, 0.6667, 0.433], ["Ga", 0.8333, 1.0, 0.433], ["Ga", 0.6667, 0.1667, 0.433], ["Ga", 0.8333, 0.5, 0.433], ["Ga", 0.0, 0.8333, 0.433], ["Ga", 1.0, 0.3333, 0.433], ["N", 0.0, 0.5, 0.4193], ["N", 0.1667, 0.8333, 0.4193], ["N", 0.0, 0.0, 0.4193], ["N", 0.1667, 0.3333, 0.4193], ["N", 0.3333, 0.6667, 0.4193], ["N", 0.3333, 0.1667, 0.4193], ["N", 0.5, 0.5, 0.4193], ["N", 0.6667, 0.8333, 0.4193], ["N", 0.5, 0.0, 0.4193], ["N", 0.6667, 0.3333, 0.4193], ["N", 0.8333, 0.6667, 0.4193], ["N", 0.8333, 0.1667, 0.4193], ["Ga", 0.0, 0.5, 0.3775], ["Ga", 0.1667, 0.8333, 0.3775], ["Ga", 0.0, 0.0, 0.3775], ["Ga", 0.1667, 0.3333, 0.3775], ["Ga", 0.3333, 0.6667, 0.3775], ["Ga", 0.3333, 0.1667, 0.3775], ["Ga", 0.5, 0.5, 0.3775], ["Ga", 0.6667, 0.8333, 0.3775], ["Ga", 0.5, 0.0, 0.3775], ["Ga", 0.6667, 0.3333, 0.3775], ["Ga", 0.8333, 0.6667, 0.3775], ["Ga", 0.8333, 0.1667, 0.3775], ["N", 0.1667, 0.6667, 0.3638], ["N", 0.3333, 1.0, 0.3638], ["N", 0.1667, 0.1667, 0.3638], ["N", 0.3333, 0.5, 0.3638], ["N", 0.5, 0.8333, 0.3638], ["N", 0.5, 0.3333, 0.3638], ["N", 0.6667, 0.6667, 0.3638], ["N", 0.8333, 1.0, 0.3638], ["N", 0.6667, 0.1667, 0.3638], ["N", 0.8333, 0.5, 0.3638], ["N", 0.0, 0.8333, 0.3638], ["N", 1.0, 0.3333, 0.3638], ["H", 0.3333, 1.0, 0.342], ["H", 0.1667, 0.1667, 0.342], ["H", 0.3333, 0.5, 0.342], ["H", 0.5, 0.8333, 0.342], ["H", 0.6667, 0.6667, 0.342], ["H", 0.6667, 0.1667, 0.342], ["H", 0.8333, 0.5, 0.342], ["H", 0.0, 0.8333, 0.342], ["H", 1.0, 0.3333, 0.342], ["Ga", 0.0007, 0.4949, 0.9992], ["Ga", 0.1638, 0.8366, 0.9998], ["Ga", 0.9982, 0.0001, 0.0021], ["Ga", 0.1873, 0.3507, 0.9966], ["Ga", 0.3494, 0.6808, 0.9932], ["Ga", 0.3342, 0.1624, 0.001], ["Ga", 0.5078, 0.4964, 0.0041], ["Ga", 0.6482, 0.8156, 0.9997], ["Ga", 0.4981, 0.0014, 0.0024], ["Ga", 0.6778, 0.3303, 0.0003], ["Ga", 0.8419, 0.6738, 0.9985], ["Ga", 0.835, 0.1595, 0.0009], ["N", 0.1708, 0.6668, 0.01], ["N", 0.3304, 0.9999, 0.0159], ["N", 0.1705, 0.1731, 0.0114], ["N", 0.3462, 0.5108, 0.0142], ["N", 0.4987, 0.8373, 0.0152], ["N", 0.5056, 0.3268, 0.0138], ["N", 0.6734, 0.6648, 0.014], ["N", 0.8245, 0.9879, 0.0136], ["N", 0.6708, 0.1648, 0.0148], ["N", 0.8391, 0.5038, 0.0126], ["N", 0.0004, 0.836, 0.0155], ["N", 0.0091, 0.3324, 0.0128], ["Ga", 0.1687, 0.6669, 0.0536], ["Ga", 0.3325, 0.9996, 0.0564], ["Ga", 0.1675, 0.1688, 0.0547], ["Ga", 0.334, 0.5023, 0.0551], ["Ga", 0.4989, 0.8328, 0.0557], ["Ga", 0.5009, 0.3317, 0.0559], ["Ga", 0.6689, 0.6678, 0.0556], ["Ga", 0.8309, 0.9978, 0.0553], ["Ga", 0.6669, 0.166, 0.0559], ["Ga", 0.8347, 0.5014, 0.0549], ["Ga", 0.0001, 0.8332, 0.0561], ["Ga", 0.0022, 0.3336, 0.0547], ["N", 0.0, 0.5, 0.0692], ["N", 0.1667, 0.8333, 0.0692], ["N", 0.0, 0.0, 0.0692], ["N", 0.1667, 0.3333, 0.0692], ["N", 0.3333, 0.6667, 0.0692], ["N", 0.3333, 0.1667, 0.0692], ["N", 0.5, 0.5, 0.0692], ["N", 0.6667, 0.8333, 0.0692], ["N", 0.5, 0.0, 0.0692], ["N", 0.6667, 0.3333, 0.0692], ["N", 0.8333, 0.6667, 0.0692], ["N", 0.8333, 0.1667, 0.0692], ["Ga", 0.0, 0.5, 0.111], ["Ga", 0.1667, 0.8333, 0.111], ["Ga", 0.0, 0.0, 0.111], ["Ga", 0.1667, 0.3333, 0.111], ["Ga", 0.3333, 0.6667, 0.111], ["Ga", 0.3333, 0.1667, 0.111], ["Ga", 0.5, 0.5, 0.111], ["Ga", 0.6667, 0.8333, 0.111], ["Ga", 0.5, 0.0, 0.111], ["Ga", 0.6667, 0.3333, 0.111], ["Ga", 0.8333, 0.6667, 0.111], ["Ga", 0.8333, 0.1667, 0.111], ["N", 0.1667, 0.6667, 0.1247], ["N", 0.3333, 1.0, 0.1247], ["N", 0.1667, 0.1667, 0.1247], ["N", 0.3333, 0.5, 0.1247], ["N", 0.5, 0.8333, 0.1247], ["N", 0.5, 0.3333, 0.1247], ["N", 0.6667, 0.6667, 0.1247], ["N", 0.8333, 1.0, 0.1247], ["N", 0.6667, 0.1667, 0.1247], ["N", 0.8333, 0.5, 0.1247], ["N", 0.0, 0.8333, 0.1247], ["N", 1.0, 0.3333, 0.1247], ["Ga", 0.1667, 0.6667, 0.1665], ["Ga", 0.3333, 1.0, 0.1665], ["Ga", 0.1667, 0.1667, 0.1665], ["Ga", 0.3333, 0.5, 0.1665], ["Ga", 0.5, 0.8333, 0.1665], ["Ga", 0.5, 0.3333, 0.1665], ["Ga", 0.6667, 0.6667, 0.1665], ["Ga", 0.8333, 1.0, 0.1665], ["Ga", 0.6667, 0.1667, 0.1665], ["Ga", 0.8333, 0.5, 0.1665], ["Ga", 0.0, 0.8333, 0.1665], ["Ga", 1.0, 0.3333, 0.1665], ["N", 0.0, 0.5, 0.1802], ["N", 0.1667, 0.8333, 0.1802], ["N", 0.0, 0.0, 0.1802], ["N", 0.1667, 0.3333, 0.1802], ["N", 0.3333, 0.6667, 0.1802], ["N", 0.3333, 0.1667, 0.1802], ["N", 0.5, 0.5, 0.1802], ["N", 0.6667, 0.8333, 0.1802], ["N", 0.5, 0.0, 0.1802], ["N", 0.6667, 0.3333, 0.1802], ["N", 0.8333, 0.6667, 0.1802], ["N", 0.8333, 0.1667, 0.1802], ["Ga", 0.0, 0.5, 0.222], ["Ga", 0.1667, 0.8333, 0.222], ["Ga", 0.0, 0.0, 0.222], ["Ga", 0.1667, 0.3333, 0.222], ["Ga", 0.3333, 0.6667, 0.222], ["Ga", 0.3333, 0.1667, 0.222], ["Ga", 0.5, 0.5, 0.222], ["Ga", 0.6667, 0.8333, 0.222], ["Ga", 0.5, 0.0, 0.222], ["Ga", 0.6667, 0.3333, 0.222], ["Ga", 0.8333, 0.6667, 0.222], ["Ga", 0.8333, 0.1667, 0.222], ["N", 0.1667, 0.6667, 0.2356], ["N", 0.3333, 1.0, 0.2356], ["N", 0.1667, 0.1667, 0.2356], ["N", 0.3333, 0.5, 0.2356], ["N", 0.5, 0.8333, 0.2356], ["N", 0.5, 0.3333, 0.2356], ["N", 0.6667, 0.6667, 0.2356], ["N", 0.8333, 1.0, 0.2356], ["N", 0.6667, 0.1667, 0.2356], ["N", 0.8333, 0.5, 0.2356], ["N", 0.0, 0.8333, 0.2356], ["N", 1.0, 0.3333, 0.2356], ["H", 0.3333, 1.0, 0.2574], ["H", 0.1667, 0.1667, 0.2574], ["H", 0.3333, 0.5, 0.2574], ["H", 0.5, 0.8333, 0.2574], ["H", 0.6667, 0.6667, 0.2574], ["H", 0.6667, 0.1667, 0.2574], ["H", 0.8333, 0.5, 0.2574], ["H", 0.0, 0.8333, 0.2574], ["H", 1.0, 0.3333, 0.2574], ["Si", 0.6556, 0.358, 0.6923], ["Ti", 0.3861, 0.6256, 0.7738], ["Si", 0.3258, 0.8013, 0.9154], ["N", 0.2761, 0.6365, 0.8032], ["N", 0.1977, 0.0434, 0.6823], ["O", 0.6356, 0.3918, 0.7246], ["O", 0.6257, 0.0801, 0.7247], ["O", 0.7284, 0.4155, 0.8689], ["O", 0.3656, 0.8097, 0.7628], ["O", 0.8398, 0.276, 0.9111], ["N", 0.8314, 0.1515, 0.961], ["N", 0.4836, 0.4865, 0.6436], ["N", 0.0885, 0.7146, 0.8059], ["Si", 0.3201, 0.9917, 0.9502], ["Si", 0.7059, 0.3236, 0.8041], ["Si", 0.7007, 0.911, 0.781], ["Si", 0.595, 0.6109, 0.8863], ["N", 0.985, 0.2029, 0.8623], ["O", 0.755, 0.4936, 0.6741], ["O", 0.8913, 0.2176, 0.7372], ["Ti", 0.9002, 0.6563, 0.8138], ["N", 0.3242, 0.8073, 0.7082], ["Si", 0.4256, 0.3389, 0.7994], ["O", 0.0748, 0.5277, 0.8512], ["Si", 0.5695, 0.7886, 0.9317], ["O", 0.8761, 0.7185, 0.9603], ["O", 0.7036, 0.1967, 0.8231], ["O", 0.7165, 0.2557, 0.6855], ["Si", 0.9639, 0.9479, 0.7505], ["O", 0.3445, 0.0335, 0.7228], ["O", 0.4936, 0.8572, 0.9144], ["O", 0.5242, 0.4698, 0.963], ["O", 0.5451, 0.3109, 0.9095], ["O", 0.8388, 0.9668, 0.7614], ["Si", 0.9791, 0.7177, 0.7241], ["Si", 0.8604, 0.0822, 0.6581], ["Ti", 0.0076, 0.0274, 0.8836], ["O", 0.8969, 0.5574, 0.735], ["O", 0.6189, 0.7318, 0.8639], ["O", 0.4897, 0.2936, 0.6825], ["O", 0.315, 0.2663, 0.8273], ["Si", 0.6384, 0.0874, 0.6904], ["N", 0.5121, 0.7142, 0.9663], ["O", 0.4565, 0.1918, 0.862], ["N", 0.7376, 0.3124, 0.7669], ["O", 0.0194, 0.5282, 0.6374], ["Si", 0.3058, 0.6457, 0.7082], ["O", 0.971, 0.4352, 0.9592], ["N", 0.2401, 0.3049, 0.6937], ["O", 0.3173, 0.2215, 0.7747], ["O", 0.7215, 0.0088, 0.6789], ["Si", 0.8409, 0.5764, 0.8791], ["Ti", 0.045, 0.2384, 0.7191], ["O", 0.057, 0.1158, 0.8119], ["N", 0.2533, 0.6838, 0.9432], ["N", 0.7475, 0.7103, 0.8141], ["N", 0.9651, 0.0251, 0.6419], ["O", 0.9054, 0.8102, 0.7305], ["O", 0.8576, 0.4707, 0.8111], ["N", 0.1763, 0.546, 0.6834], ["O", 0.9634, 0.989, 0.9619], ["N", 0.9753, 0.1337, 0.9139], ["Ti", 0.085, 0.5371, 0.8129], ["O", 0.1285, 0.7904, 0.7381], ["O", 0.4343, 0.634, 0.6894], ["N", 0.6611, 0.0408, 0.7771], ["O", 0.8793, 0.6979, 0.6367], ["O", 0.9847, 0.7172, 0.6889], ["O", 0.1736, 0.3295, 0.6389], ["Ti", 0.5424, 0.3206, 0.9458], ["Ti", 0.2765, 0.4537, 0.6679], ["Ti", 0.2618, 0.1519, 0.714], ["O", 0.9818, 0.175, 0.6819], ["O", 0.9675, 0.5813, 0.8975], ["Si", 0.8273, 0.2901, 0.9454], ["O", 0.7345, 0.8988, 0.9334], ["Ti", 0.1392, 0.1514, 0.6611], ["O", 0.2438, 0.7213, 0.8866], ["O", 0.3728, 0.1606, 0.9592], ["N", 0.7067, 0.9333, 0.8186], ["Si", 0.738, 0.8214, 0.8388], ["O", 0.745, 0.626, 0.8965], ["N", 0.0807, 0.1024, 0.7325], ["O", 0.2984, 0.6216, 0.6363], ["O", 0.2892, 0.9648, 0.7752], ["O", 0.3222, 0.2009, 0.637], ["O", 0.4613, 0.9428, 0.8211], ["Si", 0.297, 0.8886, 0.7443], ["N", 0.4538, 0.4992, 0.789], ["O", 0.4382, 0.9682, 0.9655], ["Si", 0.3033, 0.1434, 0.8488], ["Ti", 0.5779, 0.6732, 0.6635], ["N", 0.1063, 0.4384, 0.9019], ["Si", 0.1003, 0.5712, 0.8838], ["Si", 0.8448, 0.6593, 0.6695], ["O", 0.6204, 0.7987, 0.6364], ["Si", 0.6259, 0.0332, 0.8134], ["N", 0.5706, 0.3429, 0.8085], ["Si", 0.9993, 0.8637, 0.9466], ["Si", 0.874, 0.0478, 0.9415], ["Si", 0.1669, 0.6278, 0.6525], ["Si", 0.4388, 0.5459, 0.9493], ["O", 0.9136, 0.6746, 0.852], ["O", 0.5094, 0.4565, 0.8716], ["N", 0.5893, 0.7438, 0.7713], ["N", 0.266, 0.4338, 0.9583], ["O", 0.1917, 0.112, 0.8739], ["Si", 0.7306, 0.166, 0.752], ["O", 0.2879, 0.5606, 0.7374], ["O", 0.0276, 0.3398, 0.8077], ["Ti", 0.1508, 0.4977, 0.9401], ["N", 0.1545, 0.902, 0.9628], ["O", 0.7254, 0.5679, 0.7695], ["Ti", 0.3128, 0.9346, 0.6851], ["Ti", 0.2956, 0.8282, 0.801], ["Si", 0.022, 0.2213, 0.8277], ["Si", 0.476, 0.3256, 0.6491], ["N", 0.693, 0.3122, 0.9592], ["O", 0.4918, 0.0258, 0.6723], ["O", 0.7381, 0.7129, 0.6803], ["Si", 0.7476, 0.456, 0.7507], ["O", 0.821, 0.1682, 0.636], ["N", 0.5146, 0.6232, 0.9171], ["Si", 0.6284, 0.6245, 0.7872], ["O", 0.3197, 0.9476, 0.9174], ["O", 0.0377, 0.9224, 0.7774], ["O", 0.2443, 0.0083, 0.8277], ["O", 0.0008, 0.8995, 0.9135], ["O", 0.8803, 0.9086, 0.8581], ["Ti", 0.1897, 0.065, 0.795], ["Si", 0.5624, 0.3433, 0.8744], ["O", 0.2096, 0.7972, 0.6463], ["O", 0.5955, 0.3061, 0.634], ["Si", 0.9752, 0.266, 0.8948]]}, "definitions": "The barrier for holes is the channel's valence edge less the insulator's, and that for electrons is the insulator's conduction edge less the channel's. By our own rule, the glass's valence edge passes over one filled level for every 20 anions, which in oxides usually puts it 0.2 to 0.7 eV under the highest, and with nitrogen can put it further. Its conduction edge passes over up to as many empty levels that are spread over fewer than ten atoms.", "run_times": ["r²SCAN and HSE06 on the channel's crystal (4 atoms): 11 s on 16 vCPUs (Intel Xeon).", "melt, quench and vibrations of the glass with PET-MAD, 6 runs (118 atoms): 959 to 1,704 s each on 4 vCPUs (Intel Xeon).", "r²SCAN relaxation of the glass in the DFT code, 6 runs (118 atoms): 251 to 644 s each on 16 vCPUs (Intel Xeon).", "levels of the glass in the DFT code, once with HSE06 and twice with dielectric-dependent PBE0, 6 runs (118 atoms): 392 to 620 s each on 16 vCPUs (Intel Xeon).", "melt and quench of the insulator on the channel with PET-MAD, 10 runs (302 atoms): 765 to 1,683 s each on 16 vCPUs (AMD EPYC, Intel Xeon).", "r²SCAN relaxation of the stack in the DFT code, 10 runs (392 atoms): 387 to 962 s each on 16 vCPUs (Intel Xeon)."]}